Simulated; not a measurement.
{"molecule": "RhCl4", "what": "The cross section and rate for the ionisation of rhodium tetrachloride by electrons, with its polarisability, in the gas", "formula": "Cl4Rh", "about": "Each species is calculated as one molecule in vacuum, in its lowest form found. Molecules are chosen to fill series, and some have never been made.", "series": ["The ions of MCl4, in the gas", "The ions of RhX4, in the gas", "The ions of RhClₙ, in the gas"], "method": {"structure": "The lowest form found of the neutral, a doublet, from starts that the learned potential OrbMol-v2 proposed. It was relaxed in ωB97X-D3(BJ), in PySCF.", "cross_section": "The binary-encounter-Bethe (BEB) model of Kim and Rudd (Phys. Rev. A 50, 3954), a formula with no fitted constant, on the binding and kinetic energies of Hartree–Fock orbitals from PySCF 2.15.1. Those are in def2-TZVP. The level with the largest share (48%) of the orbital that ωB97X-D3(BJ)'s ion lacks is moved to ωB97M-V's vertical ionisation energy, as is any that lies above that, and the others keep Hartree–Fock's energies, which are often too deep. The rates depend strongly on those levels, so they're rougher than the peak. It's the total over all the ions that a collision gives, but leaves out excitation followed by autoionisation. Orbitals of like energies are listed together. Atoms beyond Ne have that basis uncontracted, and SBKJC core potentials, after Huo and Kim (Chem. Phys. Lett. 319, 576). Ionisation from those cores is left out.", "on_G₀W₀'s_levels": "The same sum, on ωB97X-D3(BJ)'s orbitals in that basis, with their binding energies from PySCF's G₀W₀ (density-fitted, by analytic continuation), and with no level moved. Each estimates a band of the photoelectron spectrum, without spin–orbit coupling, though beyond about 20 eV a real band often breaks up into satellites. Levels that DFT puts deeper than 40 eV only keep DFT's energies, and are marked so. A level's make-up is Löwdin's, in the free atoms' orbitals. Each spin has levels of its own, which only roughly stand for the ion's multiplets.", "dipole_and_polarisability": "ωB97M-V without its VV10 term, in PySCF, with all electrons in x2c-TZVPPall and diffuse functions. The polarisability is the electronic part alone, from the dipole in small static fields."}, "checks_against_measurements": ["On 1 measured peak cross section of a transition metal's compound, BEB on Hartree–Fock's levels is off by 0.30 Å² (2.0%), but that is too few to judge. BEB on G₀W₀'s levels is off by 9.7%.", "The rates, and the cross sections away from the peak, aren't checked.", "On 23 measured first photoelectron bands of transition metals' compounds (mostly closed shells), G₀W₀ is off by a mean of 0.25 eV (2.6%) and at most 0.7 eV, which passes the limit of 5% that was set beforehand. Their deeper levels aren't checked.", "On 16 measured polarisabilities (of hydrides, halides, three metallocenes and OsO4), ωB97M-V is off by a mean of 0.31 Å³ (3.6%), which passes the limit of 6% that was set beforehand, as do its trends. It had no case like this one, so this counts as unchecked."], "doubts": ["Some of these results are doubtful; see the notes after them."], "vertical_ionisation_energy_eV": {"ωB97M-V": 10.42, "PBE0-D3(BJ)": 10.11, "r²SCAN-D4": 9.76, "B2GP-PLYP-D3(BJ)": 9.8, "CCSD(T)": 10.13}, "Hartree–Fock_orbitals_[binding_eV,kinetic_eV,electrons]": [[12.1, 33.5, 1, "moved to the ionisation energy"], [12.2, 37.8, 1], [12.5, 32.2, 3], [12.8, 24.6, 2], [12.9, 34.4, 1], [13.1, 24.5, 1], [13.2, 29.8, 2], [13.7, 24.6, 1], [13.8, 29.2, 1], [14.0, 23.1, 2], [14.2, 28.6, 1], [14.5, 23.8, 1], [14.6, 26.5, 1], [15.0, 25.5, 1], [15.8, 30.1, 1], [16.5, 30.8, 2], [17.3, 45.6, 1], [17.4, 57.7, 1], [18.2, 62.1, 2], [19.0, 67.8, 2], [19.9, 70.0, 1], [29.8, 16.5, 5], [30.3, 14.5, 1], [31.1, 16.1, 2], [68.0, 65.6, 3], [71.8, 65.5, 3], [106.1, 43.7, 1], [109.1, 43.5, 1]], "BEB_cross_section_Å²": {"12 eV": 0.093, "15 eV": 1.33, "20 eV": 4.88, "30 eV": 9.99, "50 eV": 14.4, "70 eV": 15.4, "100 eV": 15.1, "200 eV": 12.1, "500 eV": 7.17, "1000 eV": 4.36}, "its_peak": {"eV": 77, "Å²": 15.5}, "BEB_rate_coefficient_for_Maxwellian_electrons_m³_per_s": {"kT = 2 eV": {"value": 1.8e-16, "with_the_methods'_highest_and_lowest_ionisation_energies": [1.8e-16, 2.1e-16]}, "kT = 3 eV": {"value": 2e-15, "with_the_methods'_highest_and_lowest_ionisation_energies": [2e-15, 2.2e-15]}, "kT = 5 eV": {"value": 1.6e-14, "with_the_methods'_highest_and_lowest_ionisation_energies": [1.6e-14, 1.7e-14]}, "kT = 10 eV": {"value": 9.7e-14, "with_the_methods'_highest_and_lowest_ionisation_energies": [9.7e-14, 9.9e-14]}}, "on_G₀W₀'s_levels": {"G₀W₀_levels_[binding_eV,kinetic_eV,electrons,make-up]": [[10.5, 49.0, 2, "70% Cl 3p, 29% Rh 4d"], [10.8, 47.2, 2, "72% Cl 3p, 28% Rh 4d"], [11.0, 47.0, 1, "71% Cl 3p, 28% Rh 4d"], [11.7, 25.5, 3, "99% Cl 3p"], [11.9, 25.7, 3, "99% Cl 3p"], [12.4, 25.0, 1, "92% Cl 3p"], [12.7, 23.2, 3, "97% Cl 3p"], [13.0, 25.0, 1, "97% Cl 3p"], [13.3, 23.9, 1, "98% Cl 3p"], [14.0, 38.6, 1, "56% Cl 3p, 43% Rh 4d"], [14.2, 24.8, 2, "86% Cl 3p"], [14.6, 52.0, 3, "66% Rh 4d, 33% Cl 3p"], [14.9, 44.8, 3, "50% Cl 3p, 44% Rh 4d"], [14.9, 53.3, 1, "69% Rh 4d, 30% Cl 3p"], [15.2, 42.5, 1, "52% Cl 3p, 41% Rh 4d"], [15.2, 56.2, 1, "70% Rh 4d, 28% Cl 3p"], [25.1, 16.6, 4, "94% Cl 3s"], [25.5, 17.1, 2, "93% Cl 3s"], [25.8, 14.8, 2, "84% Cl 3s"], [60.9, 65.6, 6, "99% Rh 4p", "DFT's"], [94.3, 44.0, 2, "98% Rh 4s", "DFT's"]], "BEB_cross_section_Å²": {"12 eV": 0.337, "15 eV": 2.58, "20 eV": 7.19, "30 eV": 13.1, "50 eV": 17.9, "70 eV": 18.7, "100 eV": 18.1, "200 eV": 14.3, "500 eV": 8.36, "1000 eV": 5.05}, "its_peak": {"eV": 72, "Å²": 18.8}, "BEB_rate_coefficient_for_Maxwellian_electrons_m³_per_s": {"kT = 2 eV": 3.6e-16, "kT = 3 eV": 3.4e-15, "kT = 5 eV": 2.4e-14, "kT = 10 eV": 1.3e-13}, "agreement": "Its first level, at 10.49 eV, is within 1% of ωB97M-V's vertical ionisation energy without its spin–orbit shift. Its peak is 21% above that on Hartree–Fock's levels, and its rate at kT = 3 eV is 69% above theirs."}, "in_ωB97M-V": {"dipole_moment_D": 0.37, "mean_polarisability_Å³": 16.0}, "atoms_in_ωB97X-D3(BJ)_Å": "Rh 0.000 0.000 0.000; Cl 0.331 -2.027 -0.782; Cl 0.774 2.057 -0.027; Cl -0.157 -0.376 2.121; Cl -2.079 0.314 -0.491", "notes_on_the_results": {"doubts": ["In ωB97M-V, RhCl4⁺ at the neutral's structure is a mixture of spins (⟨S²⟩ is 0.39, against 0.00 for a pure singlet), and no energy is corrected for that."]}, "run_times": ["ωB97X-D3(BJ) relaxations of a neutral species, with its vibrations, and its single points in four functionals and with spin–orbit coupling, and its ions at that structure, its Hartree–Fock orbitals and its dipole in small fields, in PySCF (5 atoms): 1,248 s on 8 vCPUs (AMD EPYC).", "ωB97X-D3(BJ) single points of a neutral and its cation, with the neutral's Hartree–Fock orbitals and G0W0 levels, in PySCF (5 atoms): 115 s on 4 vCPUs (AMD EPYC)."]}